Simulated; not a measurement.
{"formula": "CoGaTeO6", "space_group": "C2/c", "property": "refractive index and optical absorption", "method": {"name": "r²SCAN+U by independent particles, moved to HSE06's gap, without excitons, local fields, phonons or spin–orbit coupling", "program": "dft", "known_error": "We have no test on magnets, and in our tests on 54 other crystals with direct gaps over 1.2 eV, it missed the refractive index measured below the gap by 3% on average."}, "notes": ["The onsets share the error of HSE06's gap. In our tests on 44 magnetic insulators of 3d metals, HSE06 missed the measured gap, mostly an edge of absorption, by 0.7 eV on average, and was usually too wide.", "Coordinates of k are in the reciprocal axes of the conventional cell.", "The remaining notes are on the crystal's structure and ground state.", "The crystal's structure is within 0.1 Å of space group P-31c.", "In our tests on oxides, the gap in r²SCAN with a U missed measured ones by 0.5 eV on average, and was about as often too wide as too narrow.", "r²SCAN+U can choose the wrong magnetic order, or give one to a crystal that really has none.", "With a U, an order of the d orbitals can distort a crystal far more than it really does."], "caution": "Some of these results are doubtful; see the notes after them.", "values": {"refractive_index_at_long_wavelengths": 2.24, "electronic_permittivity": 5.02, "refractive_index_at_589_nm": 2.52, "refractive_index_at_589_nm_by_polarisation": {"along b": 2.47, "at 32° from a": 2.49, "at 33° from c": 2.6}, "birefringence_at_long_wavelengths": 0.046, "birefringence_at_589_nm": 0.129, "abbe_number": null, "onset_of_direct_absorption_at_1_per_μm_eV": 2.4, "onset_above_band_gap_eV": 0.08, "onset_of_direct_absorption_at_10_per_μm_eV": 2.5, "direct_absorption_at_589_nm_per_μm": 0, "efficiency_of_an_ideal_solar_cell_0.5_μm_thick_by_direct_absorption_percent": 14.1}, "structure": {"cell": {"a": 4.971, "b": 8.689, "c": 8.707, "beta": 90.25}, "sites": [["Co", "4a", 0, 0, 0], ["Ga", "4e", 0, 0.3334, 0.25], ["Te", "4e", 0, 0.6663, 0.25], ["O", "8f", 0.1596, 0.4971, 0.8708], ["O", "8f", 0.1657, 0.1729, 0.8703], ["O", "8f", 0.1767, 0.1696, 0.3702]], "relaxed_in": "r²SCAN+U (U = 2.3 eV on Co)", "starting_structure": "a calculated one from the Alexandria database"}, "ground_state": {"method": "r²SCAN+U", "program": "dft", "energy_above_hull_meV_per_atom": 108, "magnetic_order": "antiferromagnetic", "kind_of_order_is_decided_in_this_method": false}, "notes_on_the_results": {"notes": ["Every transition is moved up by 1.25 eV, which makes the least direct gap 2.33 eV, as in HSE06. That is also its band gap, to within 0.02 eV.", "The transition across r²SCAN+U's least direct gap, at the zone-boundary point k = (0.5, 0.5, 0), is forbidden or nearly so: its Kane energy 2|p|²/m is under 0.01 eV. No transition at that point up to 3.0 eV higher has a mean Kane energy of 1 eV.", "Some polarisation reaches 1 per μm at 2.37 eV, and at 2.46 eV all of them do, a spread of 0.09 eV. The first polarisation lies at 22° from c and the last at 16° from a, 84° apart.", "Up to 9 eV, the mean ε₂, smoothed by 0.1 eV, has peaks of 3.8 at 2.6 eV, 4.0 at 3.0 eV, 2.8 at 4.4 eV and 2.9 at 5.5 eV.", "The mean index rises by 0.7095 from 656 to 486 nm, for an Abbe number of 2.1, which doesn't count, since the crystal absorbs at or near those wavelengths.", "Sunlight (AM1.5G) offers 8.6 mA/cm² above the band gap of 2.32 eV, of which a film 500 nm thick on a mirror, with no reflection at its front, absorbs 7.6. With only the radiative loss of a perfect absorber with that gap, a film's efficiency would be 14.1%. That is as uncertain as the absorption near the edge.", "The shift exceeds the gap that it corrects, so the strength of the absorption near the edge is uncertain. Where that absorption is strong, the index is uncertain too, even at long wavelengths. In a magnet one shift for all transitions is crude, and those within an ion's own shell, which colour many such crystals, are missing. If p, d or f levels of Te form a band edge, spin–orbit coupling mixes them, which can brighten a weak or forbidden transition, though not one that parity forbids, and can shrink the spread between polarisations.", "The remaining notes are on the crystal's structure and ground state.", "The crystal's relaxation began in space group P-31c with 18 atoms in the primitive cell, and didn't keep that symmetry.", "Another structure of this formula, one built by analogy with a form of GaCrTeO₆, in space group P4_2nm, lies 107 meV per atom below the crystal."]}, "run_times": {"this_property": ["HSE06 single point with band energies (18 atoms, 45 k-points, bands at 6 k-points, spin-polarised): 95 s on 16 vCPUs (AMD EPYC).", "r²SCAN+U single point with independent-particle optics (18 atoms, 245 k-points, 138 bands, k·p interpolation between the k-points, spin-polarised): 1.7 min on 16 vCPUs (AMD EPYC).", "r²SCAN+U single point with independent-particle optics (18 atoms, 245 k-points, 1 k-point for the optics, 33 empty bands, spin-polarised): 93 s on 16 vCPUs (AMD EPYC).", "Together these used 78 vCPU-minutes."]}}